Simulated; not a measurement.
{"material": "amorphous HfO₂", "defect": "Ca in place of Hf", "method": "These results are calculated by density functional theory, in the hybrid HSE06 unless a key names another functional. The film is modelled by 6 periodic cells, with no surface, which were chosen from 12 for a low energy and a wide gap. First the learned potential PET-MAD-S 1.6 quenched them from the melt at about 70 K/ps, with springs to keep hot anions from pairing. r²SCAN then aged each by keeping whichever of over 100 local disturbances lowered it, and r²SCAN+rVV10 relaxed it to zero stress. Plain r²SCAN then relaxed its atoms once more. Each site is a random Hf atom of a cell. The film only relaxes about the defect, and isn't melted or annealed with it, so an impurity that was there during growth may be bonded otherwise. Our plane-wave PAW DFT code relaxed each charge at fixed volume and spin, first in r²SCAN (500 eV) from distorted starts and from the neighbouring charges' structures, and then in HSE06 (450 eV) from the best of those, at Γ. Spin–orbit coupling and zero-point motion are left out. Charged cells have Kumagai and Oba's correction, and vertical levels that of Gake et al., both in our own code, with the film's dielectric constants from perturbation theory in r²SCAN, at Γ in one to three of its cells.", "known_error": "In our tests, mostly on vacancies, H and main-group guests in oxides and nitrides, a site's thermodynamic level in HSE06 moved by 0.05 eV in VASP at the same structures (root mean square), by 0.2 in a cell four times as large, and by 0.2 with 60% more starts, which moved a mean of six sites by 0.1. Most hardly moved, and a few by 1 eV or more. Those starts moved HSE06's vertical levels by 0.4 eV, and formation energies in both HSE06 and r²SCAN by 0.2, apart from two sites in Si₃N₄. Where we compared them, HSE06's gaps of such cells lay from about 1.5 eV under measured ones (SiO₂ and AlN) to about 1 over (Nb₂O₅), so whether a level near an edge is in a real film's gap isn't settled.", "check_against_measurements": "In HSE06, eleven vertical levels in amorphous oxides were 0.9 eV from measured absorption, photoemission and detrapping energies (root mean square), which misses our bar of 0.6, though an absorption also has the attraction that these leave out. The error in a change was 1.2 eV, against 2.1 for predicting none. HSE06's thermodynamic levels in two silicate glasses failed against redox potentials in melts: under 80% of pairs were in order, and changes were worse than predicting none. A melt compensates each charge and these cells don't, and the errors follow the defect's charge, by about 1 eV for each unit.", "definitions": "A level is the Fermi level at which two relaxed charges are equal in energy, whatever barrier lies between them. A vertical level keeps the atoms of its first charge, and has no attraction between electron and hole. Each method's edges are its own highest filled and lowest empty levels of the same cell with nothing added. They can be tail states, and they and the film's own traps can lie on the miscoordinated atoms that a fast quench leaves. U is the level at which a charge gains an electron less that at which it loses one. It is given only at sites where every carrier is on or beside the defect, and the spin on the Ca changes in both steps with no bond between anions made or broken, so its mean needn't be the difference of the mean levels. A carrier counts as spread if under about half of it lies in a sphere of 15 atoms' volume. So small a cell can't hold a shallow, hydrogen-like state. A state with no unpaired electron is spin-restricted. Each method has its own state of each charge, which is the lowest that it found, except that one with a spread carrier has to be 0.7 eV lower to count, and one with a carrier trapped elsewhere 0.5 eV. Charges that weren't tried can be lower, as the film itself can trap further carriers. A bond is any contact within 0.45 Å of the covalent radii's sum that no third atom bridges at over 80°. Formation energies have the Fermi level at the method's own valence edge, and exchange atoms with fcc Ca and hcp Hf. They leave out what the glass itself gained, where undoing the defect shows a gain. If the Ca held all the change, its formal valence would be the charge plus 4. An atom's spin or share is that in its Voronoi cell.", "charges_tried": ["0", "−1", "−2"], "site": "2 of 6", "caution": "Some of these results are doubtful; see the notes after them.", "place_angstrom": [7.54, 0.67, 5.51], "bonds_of_the_Hf_that_was_there_in_r2scan": "O at 1.97, O at 1.98, O at 1.98, O at 2.00, O at 2.28, O at 2.82 Å", "the_host_cells_atoms_by_number_of_bonds_in_r2scan": {"Hf": {"6": 9, "7": 20, "8": 6, "9": 1}, "O": {"2": 1, "3": 37, "4": 32, "5": 2}}, "structure_before_relaxing_made_from_the_r2scan_host": {"lattice_angstrom": [[10.716, 0.198, -0.135], [0.195, 10.856, 0.181], [-0.131, 0.181, 10.721]], "positions_angstrom": {"Hf1": [1.67, 3.96, 5.41], "Hf2": [6.84, 9.04, 3.73], "Hf3": [1.4, 0.49, 5.13], "Hf4": [10.37, 1.7, 2.47], "Hf5": [6.75, 5.89, 2.44], "Hf6": [5.94, 1.47, 8.75], "Hf7": [9.3, 11.17, 10.78], "Hf8": [10.06, 5.91, 7.61], "Hf9": [9.34, 3.9, 4.69], "Hf10": [2.89, 4.46, 9.14], "Hf11": [5.9, 4.32, 7.35], "Hf12": [5.94, 4.17, 10.67], "Hf13": [2.96, 1.64, 7.52], "Hf14": [10.06, 9.2, 4.92], "Hf15": [5.26, 6.97, 9.06], "Hf16": [3.14, 9.58, 9.57], "Hf17": [7.66, 6.71, 5.67], "Hf18": [6.6, 9.41, 0.5], "Hf19": [2.44, 4.19, 1.81], "Hf20": [4.82, 9.37, 6.46], "Hf21": [9.97, 4.2, 0.06], "Hf22": [1.61, 8.99, 2.24], "Hf23": [10.19, 6.52, 2.88], "Hf24": [7.77, 9.19, 8.01], "Hf25": [6.88, 1.93, 2.2], "Hf26": [0.23, 10.12, 8.13], "Hf27": [4.4, 6.13, 4.87], "Hf28": [4.11, 7.13, 1.28], "Hf29": [2.0, 7.46, 6.84], "Hf30": [1.72, 1.21, 0.14], "Hf31": [8.98, 7.84, 10.76], "Hf32": [9.47, 2.66, 7.6], "Hf33": [4.57, 2.64, 4.63], "Hf34": [1.31, 6.86, 10.36], "Hf35": [4.22, 10.75, 2.73], "O36": [5.91, 6.32, 6.53], "O37": [1.08, 9.46, 6.24], "O38": [8.3, 10.36, 4.19], "O39": [10.89, 7.74, 1.1], "O40": [1.42, 5.94, 8.25], "O41": [3.9, 3.96, 0.49], "O42": [8.36, 4.91, 6.44], "O43": [4.77, 8.72, 10.52], "O44": [1.63, 2.27, 1.87], "O45": [2.92, 12.92, 5.52], "O46": [9.86, 4.17, 8.78], "O47": [5.77, 6.01, 0.48], "O48": [3.08, 4.05, 3.8], "O49": [10.38, 2.18, 0.23], "O50": [2.34, 2.45, 9.4], "O51": [8.77, 2.79, 3.06], "O52": [10.02, 6.48, 9.68], "O53": [5.26, 10.09, 4.49], "O54": [4.22, 5.5, 7.98], "O55": [8.57, 6.46, 1.55], "O56": [6.48, 1.84, 4.32], "O57": [3.57, 8.38, 7.98], "O58": [6.67, 10.97, 7.29], "O59": [7.33, 10.84, 9.79], "O60": [0.13, 5.08, 4.43], "O61": [7.0, 8.8, 5.87], "O62": [0.42, 2.4, 4.34], "O63": [8.83, 2.14, 5.75], "O64": [1.35, 4.74, 10.56], "O65": [10.68, 10.97, 4.02], "O66": [6.36, 8.0, 1.96], "O67": [7.37, 2.75, 7.96], "O68": [8.59, 9.35, 1.06], "O69": [3.64, 8.67, 2.54], "O70": [2.53, 3.62, 7.25], "O71": [4.54, 1.8, 2.78], "O72": [8.55, 0.98, 1.52], "O73": [10.65, 4.05, 6.44], "O74": [2.51, 5.83, 5.66], "O75": [3.22, 0.0, 0.67], "O76": [6.55, 5.36, 8.98], "O77": [4.63, 5.95, 2.85], "O78": [8.79, 7.82, 4.11], "O79": [1.26, 8.44, 8.75], "O80": [4.18, 0.38, 8.78], "O81": [0.54, 10.55, 1.32], "O82": [3.32, 10.74, 6.54], "O83": [2.19, -0.24, 3.37], "O84": [8.21, 5.38, 3.88], "O85": [5.37, 4.34, 5.25], "O86": [2.31, 6.24, 1.68], "O87": [6.34, 3.89, 2.11], "O88": [6.27, 7.04, 4.18], "O89": [4.9, 2.24, 6.76], "O90": [5.87, 8.63, 8.04], "O91": [10.81, 4.87, 1.8], "O92": [6.27, 1.91, 0.17], "O93": [0.72, 1.14, 7.0], "O94": [8.09, 4.01, 0.23], "O95": [6.27, 10.57, 2.16], "O96": [10.72, 7.36, 6.23], "O97": [2.37, 8.43, 0.4], "O98": [3.75, 7.97, 5.53], "O99": [9.25, 10.14, 6.7], "O100": [8.51, 7.34, 7.49], "O101": [0.61, 8.02, 3.7], "O102": [9.55, 9.42, 9.36], "O103": [4.92, 3.32, 8.99], "O104": [7.22, 8.08, 9.89], "O105": [3.35, 6.57, 10.04], "O106": [1.63, 10.9, 9.43], "O107": [9.58, 1.03, 8.72], "Ca108": [7.54, 0.67, 5.51]}}, "gap_in_hse06_ev": 5.43, "gap_in_r2scan_ev": 4.33, "levels": [{"charges": "0/−1", "above_valence_edge_in_hse06_ev": 1.73, "below_conduction_edge_in_hse06_ev": 3.7, "above_valence_edge_in_r2scan_ev": 0.81, "notes_on_hse06": ["Here the spin changes on the atoms beside the Ca, and hardly on the Ca itself."]}, {"charges": "−1/−2", "above_valence_edge_in_hse06_ev": 1.42, "below_conduction_edge_in_hse06_ev": 4.01, "above_valence_edge_in_r2scan_ev": 0.72, "notes_on_hse06": ["Here the spin changes on the atoms beside the Ca, and hardly on the Ca itself."]}, {"charges": "0/−2", "above_valence_edge_in_hse06_ev": 1.57, "below_conduction_edge_in_hse06_ev": 3.86, "above_valence_edge_in_r2scan_ev": 0.77}], "vertical_levels": [{"from_charge": "−1", "to_charge": "−2", "above_valence_edge_in_hse06_ev": 3.24, "below_conduction_edge_in_hse06_ev": 2.19}, {"from_charge": "−2", "to_charge": "−1", "above_valence_edge_in_hse06_ev": 0.12, "below_conduction_edge_in_hse06_ev": 5.31}], "gained_by_the_glass_itself_in_hse06_ev": 0.64, "states_in_hse06": [{"charge": "0", "unpaired_electrons": 0, "carriers": "on or beside the defect", "lowest_of_the_charges_tried_at_fermi_levels": "below 1.57 eV", "bonds_of_the_added_Ca": "O at 2.20, O at 2.23, O at 2.48, O at 2.59, O at 2.61, O at 2.68, O at 2.72, O at 2.75 Å", "new_bonds_between_anions": ["O67–O89 at 1.46 Å"], "other_minima": [{"uncorrected_energy_over_this_in_hse06_ev": 0.55, "unpaired_electrons": 0}, {"uncorrected_energy_over_this_in_hse06_ev": 1.72, "unpaired_electrons": 2, "carriers": "some trapped elsewhere in the film"}], "unpaired_electrons_tried_in_either_method": [0, 2], "starts": {"HSE06": 3, "r²SCAN": 32}, "largest_force_ev_per_angstrom": 0.039, "relaxed_positions_of_atoms_that_moved_over_0.15_angstrom": {"Hf1": [1.98, 4.14, 5.35], "Hf2": [7.18, 9.09, 3.72], "Hf3": [1.66, 0.38, 5.15], "Hf4": [9.9, 0.92, 2.84], "Hf6": [5.79, 1.4, 8.91], "Hf7": [9.29, 11.2, 10.56], "Hf8": [10.21, 5.92, 7.51], "Hf9": [9.47, 3.68, 4.81], "Hf10": [2.81, 4.49, 9.27], "Hf11": [5.09, 4.29, 7.22], "Hf14": [10.42, 8.89, 4.98], "Hf16": [3.09, 9.66, 9.7], "Hf17": [7.62, 6.82, 5.91], "Hf19": [2.06, 4.21, 1.7], "Hf20": [5.1, 9.47, 6.4], "Hf21": [9.9, 4.05, -0.13], "Hf22": [1.37, 8.82, 2.18], "Hf23": [9.98, 6.24, 2.97], "Hf24": [7.89, 9.21, 7.91], "Hf26": [0.28, 9.95, 8.07], "Hf27": [4.55, 6.22, 4.86], "Hf29": [2.4, 7.4, 7.0], "Hf30": [1.55, 1.18, 0.18], "Hf32": [10.24, 2.51, 7.8], "Hf33": [4.22, 2.36, 4.12], "Hf35": [4.39, 10.57, 2.62], "O36": [6.15, 5.51, 6.03], "O37": [1.36, 9.42, 6.3], "O38": [8.9, 10.36, 3.91], "O39": [10.86, 7.85, 0.86], "O41": [3.7, 3.95, 0.49], "O42": [8.92, 5.3, 6.06], "O44": [1.03, 2.42, 1.6], "O45": [2.86, 13.03, 5.75], "O46": [9.63, 4.24, 8.57], "O48": [2.74, 3.66, 3.46], "O49": [10.28, 2.05, -0.65], "O50": [1.91, 2.5, 9.23], "O51": [8.56, 2.35, 3.48], "O53": [5.43, 9.93, 4.36], "O54": [4.03, 6.04, 7.66], "O55": [8.44, 6.72, 1.63], "O56": [6.16, 1.9, 4.22], "O57": [3.92, 8.64, 8.13], "O58": [6.45, 10.69, 7.58], "O59": [7.31, 10.93, 9.92], "O60": [0.29, 4.67, 4.22], "O61": [7.25, 9.1, 5.78], "O62": [0.19, 1.69, 4.48], "O63": [8.93, 2.49, 6.34], "O64": [1.2, 4.72, 10.44], "O65": [11.53, 10.29, 3.73], "O66": [6.2, 8.13, 2.07], "O67": [6.43, 2.54, 7.25], "O69": [3.37, 8.72, 2.67], "O70": [2.99, 3.78, 7.32], "O71": [4.66, 1.74, 2.24], "O72": [8.58, 1.22, 1.28], "O73": [11.1, 3.97, 6.47], "O74": [2.54, 6.03, 5.42], "O75": [3.07, -0.03, 0.71], "O76": [6.1, 5.28, 8.87], "O78": [8.87, 7.69, 4.35], "O79": [1.48, 8.38, 8.76], "O80": [4.0, 0.55, 8.99], "O81": [0.38, 10.59, 1.36], "O82": [3.6, 10.86, 6.6], "O83": [3.04, 0.6, 3.73], "O84": [8.36, 5.09, 3.59], "O85": [4.34, 4.17, 5.22], "O88": [6.43, 7.12, 4.23], "O89": [5.11, 2.1, 6.82], "O90": [6.22, 7.88, 7.43], "O91": [10.62, 5.04, 1.52], "O92": [6.33, 2.04, 0.03], "O93": [0.98, 0.98, 7.13], "O94": [8.02, 4.26, 0.09], "O95": [6.47, 10.65, 2.14], "O96": [11.06, 7.37, 6.24], "O98": [3.95, 7.99, 5.65], "O99": [9.47, 9.85, 6.61], "O100": [8.73, 7.37, 7.54], "O101": [0.55, 7.6, 3.56], "O103": [4.64, 3.26, 9.05], "O104": [7.15, 8.18, 9.76], "O106": [1.38, 10.78, 9.61], "O107": [9.33, 0.74, 8.32], "Ca108": [7.59, 0.91, 5.61]}}, {"charge": "−1", "unpaired_electrons": 1, "carriers": "on or beside the defect", "correction_included_in_hse06_ev": 0.32, "bonds_of_the_added_Ca": "O at 2.17, O at 2.19, O at 2.38, O at 2.57, O at 2.85, O at 2.86 Å", "atoms_with_most_spin": [{"atom": "O67", "spin": 0.67, "from_the_added_atom_angstrom": 2.6, "bonds": "Hf at 2.06, Hf at 2.18, Ca at 2.57 Å"}, {"atom": "O89", "spin": 0.31, "from_the_added_atom_angstrom": 2.9, "bonds": "Hf at 2.12, Hf at 2.15, Hf at 2.26, Hf at 2.86, Ca at 2.86 Å"}], "other_minima": [{"uncorrected_energy_over_this_in_hse06_ev": 0.96, "unpaired_electrons": 1}, {"uncorrected_energy_over_this_in_hse06_ev": 1.06, "unpaired_electrons": 1, "carriers": "some trapped elsewhere in the film"}, {"uncorrected_energy_over_this_in_hse06_ev": 1.08, "unpaired_electrons": 1}, {"uncorrected_energy_over_this_in_hse06_ev": 2.53, "unpaired_electrons": 1, "carriers": "some trapped elsewhere in the film"}, {"uncorrected_energy_over_this_in_hse06_ev": 3.46, "unpaired_electrons": 1, "carriers": "some trapped elsewhere in the film"}], "unpaired_electrons_tried_in_either_method": [1], "starts": {"HSE06": 7, "r²SCAN": 14}, "largest_force_ev_per_angstrom": 0.027, "relaxed_positions_of_atoms_that_moved_over_0.15_angstrom": {"Hf1": [1.98, 4.13, 5.36], "Hf2": [7.16, 9.1, 3.74], "Hf3": [1.63, 0.36, 5.14], "Hf4": [9.85, 0.88, 2.83], "Hf6": [5.79, 1.44, 8.9], "Hf7": [9.29, 11.18, 10.53], "Hf8": [10.22, 5.9, 7.51], "Hf9": [9.49, 3.66, 4.77], "Hf11": [5.17, 4.17, 7.23], "Hf14": [10.42, 8.86, 4.98], "Hf16": [3.1, 9.67, 9.69], "Hf17": [7.62, 6.78, 5.9], "Hf19": [2.08, 4.25, 1.69], "Hf20": [5.08, 9.46, 6.41], "Hf21": [9.97, 3.99, -0.09], "Hf22": [1.36, 8.82, 2.17], "Hf23": [9.97, 6.24, 2.97], "Hf24": [7.88, 9.18, 7.88], "Hf26": [0.27, 9.93, 8.05], "Hf27": [4.56, 6.18, 4.9], "Hf29": [2.4, 7.37, 7.0], "Hf30": [1.54, 1.19, 0.15], "Hf32": [10.25, 2.48, 7.79], "Hf33": [4.2, 2.33, 4.15], "Hf35": [4.38, 10.57, 2.61], "O36": [6.17, 5.45, 6.02], "O37": [1.35, 9.39, 6.29], "O38": [8.88, 10.33, 3.9], "O39": [10.86, 7.88, 0.82], "O41": [3.69, 3.96, 0.52], "O42": [8.93, 5.26, 6.06], "O44": [0.94, 2.52, 1.47], "O45": [2.79, 13.01, 5.72], "O46": [9.7, 4.22, 8.6], "O48": [2.73, 3.63, 3.45], "O49": [10.27, 1.99, -0.69], "O50": [1.9, 2.5, 9.21], "O51": [8.55, 2.36, 3.43], "O53": [5.42, 9.95, 4.38], "O54": [4.05, 6.0, 7.66], "O55": [8.42, 6.73, 1.64], "O56": [6.16, 1.94, 4.23], "O57": [3.92, 8.63, 8.13], "O58": [6.43, 10.65, 7.61], "O59": [7.3, 10.96, 9.94], "O60": [0.3, 4.66, 4.2], "O61": [7.23, 9.1, 5.78], "O62": [0.17, 1.68, 4.42], "O63": [9.0, 2.46, 6.28], "O64": [1.22, 4.76, 10.43], "O65": [11.5, 10.26, 3.73], "O66": [6.18, 8.14, 2.08], "O67": [6.77, 2.74, 7.64], "O69": [3.36, 8.73, 2.67], "O70": [2.99, 3.77, 7.31], "O71": [4.65, 1.73, 2.27], "O72": [8.56, 1.2, 1.26], "O73": [11.1, 3.96, 6.46], "O74": [2.54, 6.02, 5.4], "O75": [3.05, -0.02, 0.72], "O76": [6.13, 5.29, 8.88], "O78": [8.86, 7.67, 4.35], "O79": [1.48, 8.38, 8.75], "O80": [3.97, 0.54, 8.99], "O81": [0.38, 10.6, 1.38], "O82": [3.56, 10.81, 6.55], "O83": [3.0, 0.58, 3.71], "O84": [8.35, 5.09, 3.59], "O85": [4.32, 4.13, 5.23], "O88": [6.41, 7.12, 4.24], "O89": [4.96, 2.05, 6.89], "O90": [6.22, 7.85, 7.42], "O91": [10.62, 5.1, 1.5], "O92": [6.3, 2.05, 0.07], "O93": [0.95, 0.94, 7.11], "O94": [8.08, 4.23, 0.09], "O95": [6.47, 10.65, 2.15], "O96": [11.07, 7.33, 6.22], "O98": [3.96, 7.97, 5.65], "O99": [9.47, 9.79, 6.6], "O100": [8.72, 7.34, 7.52], "O101": [0.54, 7.59, 3.54], "O103": [4.62, 3.31, 9.11], "O104": [7.15, 8.18, 9.75], "O106": [1.34, 10.76, 9.63], "O107": [9.31, 0.72, 8.28], "Ca108": [7.41, 1.06, 5.8]}}, {"charge": "−2", "unpaired_electrons": 0, "lowest_of_the_charges_tried_at_fermi_levels": "above 1.57 eV", "correction_included_in_hse06_ev": 0.78, "bonds_of_the_added_Ca": "O at 2.15, O at 2.16, O at 2.31, O at 2.45, O at 2.56 Å", "other_minima": [{"uncorrected_energy_over_this_in_hse06_ev": 0.57, "unpaired_electrons": 0}], "unpaired_electrons_tried_in_either_method": [0], "starts": {"HSE06": 2, "r²SCAN": 12}, "largest_force_ev_per_angstrom": 0.02, "relaxed_positions_of_atoms_that_moved_over_0.15_angstrom": {"Hf1": [1.98, 4.13, 5.37], "Hf2": [7.15, 9.11, 3.77], "Hf3": [1.6, 0.34, 5.14], "Hf4": [9.83, 0.85, 2.82], "Hf6": [5.82, 1.49, 8.91], "Hf7": [9.28, 11.16, 10.52], "Hf8": [10.23, 5.89, 7.5], "Hf9": [9.49, 3.64, 4.74], "Hf11": [5.25, 4.07, 7.26], "Hf14": [10.41, 8.84, 4.97], "Hf16": [3.11, 9.67, 9.68], "Hf17": [7.63, 6.75, 5.91], "Hf19": [2.1, 4.24, 1.71], "Hf20": [5.07, 9.45, 6.42], "Hf21": [10.03, 3.95, -0.08], "Hf22": [1.36, 8.81, 2.17], "Hf23": [9.96, 6.23, 2.97], "Hf24": [7.88, 9.17, 7.87], "Hf26": [0.27, 9.92, 8.05], "Hf27": [4.57, 6.15, 4.94], "Hf29": [2.41, 7.36, 7.0], "Hf30": [1.55, 1.18, 0.13], "Hf31": [8.95, 7.73, 10.65], "Hf32": [10.19, 2.47, 7.76], "Hf33": [4.18, 2.31, 4.22], "Hf35": [4.37, 10.57, 2.62], "O36": [6.2, 5.39, 6.03], "O37": [1.34, 9.36, 6.29], "O38": [8.89, 10.27, 3.86], "O39": [10.86, 7.87, 0.82], "O41": [3.68, 3.95, 0.54], "O42": [8.94, 5.24, 6.06], "O44": [0.91, 2.54, 1.43], "O45": [2.72, 13.0, 5.72], "O46": [9.77, 4.22, 8.62], "O48": [2.73, 3.6, 3.46], "O49": [10.27, 1.95, -0.71], "O50": [1.91, 2.5, 9.23], "O51": [8.56, 2.38, 3.38], "O53": [5.41, 9.98, 4.4], "O54": [4.08, 5.99, 7.65], "O55": [8.42, 6.71, 1.63], "O56": [6.17, 2.01, 4.25], "O57": [3.92, 8.62, 8.13], "O58": [6.4, 10.63, 7.64], "O59": [7.3, 10.97, 9.97], "O60": [0.3, 4.66, 4.19], "O61": [7.23, 9.09, 5.79], "O62": [0.15, 1.66, 4.4], "O63": [8.97, 2.45, 6.23], "O64": [1.23, 4.77, 10.44], "O65": [11.5, 10.24, 3.73], "O66": [6.19, 8.13, 2.1], "O67": [6.88, 2.8, 7.92], "O69": [3.36, 8.72, 2.67], "O70": [2.98, 3.76, 7.31], "O71": [4.65, 1.72, 2.33], "O72": [8.55, 1.17, 1.25], "O73": [11.09, 3.94, 6.45], "O74": [2.55, 6.02, 5.4], "O75": [3.05, -0.01, 0.73], "O76": [6.15, 5.31, 8.88], "O78": [8.85, 7.65, 4.36], "O79": [1.48, 8.37, 8.74], "O80": [3.94, 0.53, 8.99], "O81": [0.37, 10.59, 1.39], "O82": [3.52, 10.77, 6.54], "O83": [2.98, 0.56, 3.72], "O84": [8.35, 5.09, 3.6], "O85": [4.32, 4.12, 5.25], "O88": [6.4, 7.11, 4.27], "O89": [4.86, 2.02, 6.83], "O90": [6.22, 7.83, 7.41], "O91": [10.62, 5.11, 1.5], "O93": [0.91, 0.92, 7.11], "O94": [8.13, 4.21, 0.09], "O95": [6.46, 10.64, 2.16], "O96": [11.07, 7.31, 6.22], "O98": [3.97, 7.96, 5.66], "O99": [9.48, 9.74, 6.61], "O100": [8.72, 7.32, 7.53], "O101": [0.54, 7.57, 3.53], "O103": [4.62, 3.32, 9.13], "O104": [7.14, 8.18, 9.75], "O106": [1.33, 10.74, 9.64], "O107": [9.28, 0.68, 8.26], "Ca108": [7.18, 1.29, 6.02]}}], "notes_on_the_results": {"caution": ["This cell began to crystallise in the search, at one charge or more, by the strength of its Bragg reflections. So its levels and bonds needn't be an amorphous film's, and its searched states are given no formation energy."]}}